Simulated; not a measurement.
{"formula": "Mg3SiO4F2", "space_group": "Pnma", "property": "electronic permittivity and Born charges", "method": {"name": "HSE06 perturbation theory, with the ions held, on the structure from r²SCAN", "program": "dft", "known_error": "In our tests of HSE06 on 19 crystals without moments, the electronic permittivity was typically 2% from the measured one, and at worst 35% too low."}, "notes": ["The indices and the reflectance, at normal incidence, hold well below the gap and above the vibrations, and the polarisability is by Clausius and Mossotti's relation. A single permittivity is a mean over directions, and the single index and the reflectance follow from the mean electronic permittivity. The principal indices are listed lowest first, and the birefringence is their spread.", "Tensors have x along a and y in the plane of a and b, and a Born tensor is that of the atom at its site's listed position, with a row for each direction of the field. An element's sites are numbered in the structure's order.", "The structure's stability wasn't tested in HSE06.", "The remaining notes are on the crystal's structure and ground state.", "The gap in r²SCAN is typically 20 to 30% too narrow, by our tests."], "values": {"electronic_permittivity": 2.42, "refractive_index": 1.55, "principal_refractive_indices": [1.546, 1.549, 1.57], "birefringence": 0.024, "reflectance_below_the_gap": 0.047, "electronic_polarisability_Å3_per_formula_unit": 8.05, "electronic_permittivity_tensor": [[2.39, 0, 0], [0, 2.4, 0], [0, 0, 2.47]], "born_charges_e": [{"site": "Mg1", "mean": 2.09, "tensor": [[2.32, 0, -0.03], [0, 1.84, 0], [0, 0, 2.12]]}, {"site": "Mg2", "mean": 2.04, "tensor": [[1.94, 0.07, 0], [0.06, 2.15, -0.12], [0.02, -0.02, 2.02]]}, {"site": "Si", "mean": 2.85, "tensor": [[2.66, 0, 0.03], [0, 2.73, 0], [-0.02, 0, 3.15]]}, {"site": "O1", "mean": -1.72, "tensor": [[-1.34, 0, 0], [0, -1.44, 0], [0.01, 0, -2.39]]}, {"site": "O2", "mean": -1.66, "tensor": [[-2.05, 0, -0.11], [0, -1.34, 0], [-0.05, 0, -1.59]]}, {"site": "O3", "mean": -1.69, "tensor": [[-1.52, -0.24, 0.06], [-0.23, -1.94, 0.12], [0.04, 0.07, -1.62]]}, {"site": "F", "mean": -1.12, "tensor": [[-1.21, 0.05, 0.05], [0.02, -1.1, 0.18], [0.04, 0.17, -1.05]]}]}, "measured": ["Measured: refractive index 1.573 (norbergite, at 589 nm)."], "structure": {"cell": {"a": 10.248, "b": 8.718, "c": 4.707}, "sites": [["Mg", "4c", 0.0933, 0.25, 0.0065], ["Mg", "8d", 0.1328, 0.5698, 0.51], ["Si", "4c", 0.2802, 0.25, 0.5806], ["O", "4c", 0.279, 0.25, 0.2378], ["O", "4c", 0.4261, 0.25, 0.7226], ["O", "8d", 0.2086, 0.103, 0.7325], ["F", "8d", 0.0331, 0.0846, 0.2732]], "relaxed_in": "r²SCAN", "starting_structure": "a measured one from the Crystallography Open Database"}, "ground_state": {"method": "r²SCAN", "program": "dft", "energy_above_hull_meV_per_atom": 0, "magnetic_order": "none"}, "run_times": {"this_property": ["HSE06 single point (40 atoms, 12 k-points): 25 s on 16 vCPUs (AMD EPYC).", "HSE06 DFPT permittivity and Born charges with their ground state (40 atoms, 12 k-points): 10 min on 32 vCPUs (AMD EPYC).", "Together these used 5.5 vCPU-hours."]}}